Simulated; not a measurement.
{"material": "amorphous Sn₇₀Si₁₆Zn₁₄ oxide", "family": "amorphous oxide semiconductors", "design": {"base": "Sn", "second": "Zn", "second_percent": 14, "third": "Si", "third_percent": 16, "fourth": null, "fourth_percent": 0}, "nominal_atomic_percent": {"O": 65.03, "Si": 5.59, "Sn": 24.48, "Zn": 4.9}, "method": "One cell of this glass, which learned potentials quenched from the melt and DFT then relaxed. One cell's values scatter about the glass's. Springs kept the hot anions from pairing. So fast a quench leaves more disorder than a real glass has, and the composition may really crystallise or unmix. VASP then calculated the cells in r²SCAN+rVV10 at one k-point, without spin. A cell counts as relaxed if no force is over 0.15 eV/Å. A learned potential proposes how the ions follow a strain or a field, and directions in which it slides are pinned. That can leave one cell's modulus a fifth too high. The moduli are Voigt's averages, an upper bound. Neighbours are counted within 1.32 times the cation's usual distance to its three nearest anions, and their means are over the cations. The mean bond length averages each kind of bond's median. The formation energy is from the elements' crystals and molecules, whose runs had their own cutoff and k-meshes, with no correction. The electrons' responses are plain r²SCAN's. ε∞ is from our DFT code, by perturbation theory on a 3×3×3 mesh, with the cells as VASP had relaxed them. The ions' part of κ is VASP's, with Born charges from a finite field at one k-point. The spectrum is VASP's, of independent electrons on a 3×3×3 mesh, with the empty bands raised by HSE06's shift. Tauc's line is fitted where α is 30,000 to 200,000 per cm, and no gap is given where it ends well below the cells' lowest transitions. The index is at 633 nm, from our DFT code's ε∞, with that spectrum's dispersion.", "check_against_measurements": {"summary": "Against measurements on dense films and bulk glasses of oxides and oxynitrides, this method's mean error, and its root-mean-square error in a change, were: density 1% low and 5% (45 cases); Young's modulus 18% low and 21% (29 cases); index 1% high and 3% (34 cases); dielectric constant κ 3% low and 37% (76 cases); Tauc gap 13% low and 23% (31 cases, and 1 with no value). Over amorphous materials of all sorts, they were 1% high and 2% for 50 bond lengths, and 1% high and 13% for 53 coordination numbers. No formation energy or thermal conductivity was compared. Those cases had ε∞ from VASP's finite field at one k-point, so the index and κ with our DFT code's ε∞ haven't been compared with measurements.", "properties": {"density": {"bar": "met", "least_change_taken_as_resolved": "12%"}, "Young's modulus": {"bar": "missed, with an error in a change of 21% (23% among films), against a bar of 11% and 64% for predicting no change", "least_change_taken_as_resolved": "26%"}, "refractive index": {"bar": "missed, with an error in a change of 4.1% among films, against a bar of 3.5% and 19% for predicting no change", "least_change_taken_as_resolved": "7%"}, "dielectric constant κ": {"bar": "missed, with an error in a change of 37% (45% among films), against a bar of 15% and 90% for predicting no change", "least_change_taken_as_resolved": "57%"}, "mean bond length": {"bar": "missed, with an error in a change of 2.7% among films, against a bar of 2% and 22% for predicting no change", "least_change_taken_as_resolved": "4%"}, "mean coordination number": {"bar": "missed, with an error in a change of 13% (15% among films), against a bar of 10% and 69% for predicting no change", "least_change_taken_as_resolved": "17%"}}}, "atoms_in_the_cell": {"O": 67, "Si": 6, "Sn": 25, "Zn": 5}, "density_g_per_cm3": 5.823, "youngs_modulus_gpa": 113.718, "mean_coordination": 5.389, "mean_bond_length_angstrom": 1.996, "formation_energy_ev_per_atom": -1.91, "static_dielectric_constant": 14.462, "refractive_index": 2.022, "tauc_gap_ev": 2.592, "bulk_modulus_gpa": 107.82, "shear_modulus_gpa": 42.938, "electronic_dielectric_constant": 3.923, "hse06_gap_between_levels_at_gamma_ev": 2.315, "failures": [], "structure_from_the_learned_potential": {"cubic_cell_side_angstrom": 10.915, "positions_angstrom": {"O": [[5.515, 7.622, 3.919], [10.295, 2.395, 4.05], [2.288, 2.38, 4.26], [4.412, 6.067, 9.748], [0.702, 2.913, 6.529], [2.515, 8.101, 2.676], [1.102, 1.991, 9.049], [4.492, 10.032, 2.201], [10.875, 6.392, 7.226], [10.073, 6.86, 10.029], [6.457, 7.754, 9.583], [9.194, 9.278, 5.35], [5.204, 7.023, 1.052], [6.618, 9.365, 5.784], [0.155, 6.284, 1.93], [7.342, 2.281, 9.098], [9.869, 8.698, 2.221], [9.079, 3.304, 6.857], [4.56, 9.59, 7.567], [1.261, 10.082, 1.071], [2.213, 0.688, 6.746], [8.619, 8.507, 8.08], [8.882, 9.933, 0.094], [7.183, 9.862, 2.066], [1.121, 4.705, 9.312], [5.79, 1.24, 2.589], [3.309, 1.775, 1.533], [7.727, 4.534, 10.575], [4.144, 5.591, 5.632], [3.648, 2.743, 9.972], [5.848, 0.237, 0.116], [7.663, 7.102, 5.982], [7.993, 2.877, 3.11], [3.195, 5.252, 3.106], [9.478, 5.308, 4.819], [2.352, 4.178, 0.799], [7.082, 1.467, 6.041], [0.428, 1.84, 1.041], [9.614, 0.252, 8.629], [2.057, 7.144, 0.036], [2.967, 10.857, 9.33], [5.492, 6.859, 7.152], [0.734, 9.081, 6.644], [0.361, 7.812, 4.266], [1.595, 10.78, 3.88], [3.247, 3.699, 7.013], [4.868, 1.422, 7.832], [8.313, 1.946, 0.477], [4.265, 8.825, 10.282], [5.594, 4.271, 8.362], [9.469, 0.23, 2.509], [6.732, 4.124, 5.771], [6.783, 10.337, 8.582], [5.101, 3.712, 1.017], [4.279, 10.745, 4.72], [7.962, 7.342, 0.709], [10.106, 4.035, 0.941], [1.38, 5.278, 5.24], [8.451, 5.637, 2.414], [2.959, 8.461, 5.585], [1.425, 8.732, 8.983], [8.022, 7.859, 3.634], [4.657, 2.941, 4.095], [6.107, 5.273, 3.353], [9.757, 3.13, 9.471], [2.499, 6.726, 7.695], [10.281, 0.652, 6.247]], "Si": [[5.874, 10.782, 1.693], [7.836, 8.485, 5.129], [3.59, 3.076, 0.638], [8.833, 9.913, 1.704], [5.103, 7.407, 10.397], [8.296, 3.038, 10.197]], "Sn": [[2.335, 9.229, 10.677], [10.568, 4.623, 6.253], [4.983, 10.761, 9.268], [6.104, 5.957, 5.336], [0.955, 6.645, 9.131], [3.995, 8.871, 3.87], [6.568, 8.46, 7.682], [10.313, 1.972, 7.87], [9.826, 9.795, 7.147], [6.752, 6.917, 2.297], [9.683, 2.188, 2.084], [0.674, 3.284, 10.641], [2.143, 6.115, 1.763], [6.129, 3.328, 2.795], [3.066, 4.168, 4.79], [1.396, 7.205, 5.924], [0.787, 1.346, 5.053], [9.265, 5.78, 0.582], [4.089, 5.493, 7.737], [9.808, 6.686, 3.474], [3.738, 1.201, 3.359], [6.506, 2.854, 7.324], [2.547, 9.701, 7.367], [0.785, 9.305, 2.824], [2.897, 2.079, 8.164]], "Zn": [[5.657, 0.17, 6.085], [5.753, 4.58, 10.249], [8.038, 0.326, 9.868], [8.601, 8.285, 10.017], [8.432, 2.63, 5.016]]}}, "structure_relaxed_by_dft": {"cubic_cell_side_angstrom": 10.895, "positions_angstrom": {"O": [[5.504, 7.615, 3.9], [10.284, 2.386, 4.052], [2.265, 2.395, 4.237], [4.383, 6.051, 9.734], [0.689, 2.921, 6.533], [2.493, 8.095, 2.675], [1.103, 1.986, 9.039], [4.484, 9.997, 2.174], [10.843, 6.399, 7.22], [10.052, 6.835, 10.013], [6.428, 7.739, 9.566], [9.174, 9.273, 5.338], [5.169, 7.005, 1.056], [6.596, 9.342, 5.766], [0.161, 6.231, 1.939], [7.329, 2.266, 9.095], [9.858, 8.639, 2.189], [9.04, 3.308, 6.877], [4.544, 9.563, 7.56], [1.251, 10.089, 1.073], [2.211, 0.699, 6.719], [8.598, 8.48, 8.057], [8.879, 9.898, 0.087], [7.186, 9.86, 2.062], [1.126, 4.703, 9.293], [5.767, 1.236, 2.581], [3.299, 1.762, 1.519], [7.7, 4.511, 10.582], [4.138, 5.585, 5.618], [3.663, 2.755, 9.949], [5.852, 0.241, 0.103], [7.66, 7.075, 5.956], [7.983, 2.849, 3.101], [3.199, 5.251, 3.099], [9.463, 5.282, 4.801], [2.349, 4.176, 0.797], [7.106, 1.452, 6.043], [0.448, 1.828, 1.044], [9.6, 0.244, 8.63], [2.051, 7.154, 0.034], [2.964, 10.871, 9.305], [5.48, 6.855, 7.129], [0.731, 9.072, 6.627], [0.351, 7.806, 4.265], [1.605, 10.771, 3.873], [3.233, 3.701, 7.006], [4.871, 1.433, 7.802], [8.304, 1.914, 0.492], [4.249, 8.827, 10.265], [5.608, 4.28, 8.338], [9.524, 0.189, 2.504], [6.711, 4.1, 5.74], [6.778, 10.317, 8.55], [5.094, 3.708, 1.029], [4.273, 10.73, 4.703], [7.924, 7.314, 0.703], [10.072, 4.006, 0.94], [1.372, 5.27, 5.237], [8.426, 5.616, 2.415], [2.958, 8.446, 5.57], [1.421, 8.739, 8.964], [8.005, 7.857, 3.61], [4.642, 2.929, 4.098], [6.092, 5.258, 3.342], [9.739, 3.127, 9.468], [2.493, 6.722, 7.681], [10.26, 0.656, 6.245]], "Si": [[5.866, 10.762, 1.682], [7.82, 8.468, 5.113], [3.588, 3.075, 0.638], [8.831, 9.873, 1.696], [5.071, 7.397, 10.381], [8.28, 3.02, 10.202]], "Sn": [[2.324, 9.245, 10.656], [10.535, 4.627, 6.262], [4.982, 10.755, 9.235], [6.096, 5.941, 5.318], [0.957, 6.645, 9.119], [3.983, 8.859, 3.852], [6.55, 8.442, 7.668], [10.289, 1.968, 7.872], [9.806, 9.778, 7.139], [6.726, 6.902, 2.291], [9.683, 2.169, 2.091], [0.68, 3.279, 10.628], [2.149, 6.118, 1.756], [6.121, 3.312, 2.803], [3.056, 4.169, 4.778], [1.392, 7.194, 5.91], [0.793, 1.35, 5.062], [9.244, 5.761, 0.589], [4.085, 5.486, 7.723], [9.786, 6.672, 3.467], [3.71, 1.202, 3.352], [6.527, 2.853, 7.315], [2.546, 9.69, 7.336], [0.763, 9.308, 2.823], [2.897, 2.08, 8.154]], "Zn": [[5.665, 0.183, 6.048], [5.733, 4.564, 10.232], [8.012, 0.316, 9.867], [8.575, 8.252, 9.993], [8.426, 2.623, 5.005]]}}, "run_times": ["r²SCAN response to a field in our DFT code, 4 runs (100 to 103 atoms): 28 to 39 s each on one H100."]}